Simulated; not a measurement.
{"step": "cyclo[C(CH2CH3)(SiH2)CHCHCHCH]* → (EtCp)* + SiH2*", "abbreviations": {"EtCp": "ethylcyclopentadienyl, C7H9"}, "face": "CsCl-type RuSi(110)", "about": "Part of a network of reactions for the thermal atomic layer deposition of RuSi on itself. The slab was cut from the crystal at rev-vdW-DF2's lattice (a = 2.931 Å), and is 6.3 Å thick, with its lowest 50% of atoms held and Ru and Si outermost. In rev-vdW-DF2 it had the lowest surface energy of 8 endings of 5 low-index faces that aren't polar, each in its smallest cell, at chemical potentials midway between those of the film's equilibria with its two neighbouring solids. In rev-vdW-DF2's tests of this slab with Cl, CO and an adatom, a finer k-mesh than the energies' moved an energy of adsorption by up to 0.03 eV (1.5%), a wider cell (where the site was the same) by 0.02 eV (1.1%), and more held layers by 0.04 eV (2.2%), where the percentages are of those energies' mean size. The film is taken to be this form of the crystal, though it may grow in another, or be amorphous.", "method": "Plane-wave PAW DFT in our DFT code. rev-vdW-DF2 made the structures and vibrations, from starts that learned potentials proposed, and r²SCAN+rVV10, optB88-vdW and RPBE are single points on those structures. optB88-vdW is close kin to rev-vdW-DF2, so their agreement shows little, and RPBE has no dispersion, so it binds large fragments too weakly. A star marks what is adsorbed. Each fragment is alone in its cell on a clean face, where a film that grows is crowded and rough. Energies are electronic, with no zero-point energy unless they say so. The slab is Ru32Si32, with its lowest 32 atoms held, in a cell of 0.97 nm² by 25 Å, with a dipole correction. Its k-mesh is 2×2 shifted for structures and 3×3 for energies, which are extrapolated from a Gaussian smearing of 0.2 eV. Each energy had a search for lower electronic states. rev-vdW-DF2's also tested for a magnet, and the other methods have spin only where it found one. Wavenumbers are with the slab held still, so by the reduced mass the stretch of a bond to one of its atoms is too low, by up to about half where that atom is much the lighter. Reactants and products are each at their lowest found, and apart, from runs that aren't among those timed here. Atoms count as bonded within 1.22 times the sum of their covalent radii plus 0.1 Å, and hollows of different stacking aren't told apart.", "search": "The learned potential PET-MAD began 18 scans and 40 guesses with the bonds half made, and refined the lowest, which it also tried at 24 other places. Another learned potential climbed from 32 copies of the lowest tops. DFT tried 3 of the lowest paths, and a lower one may exist. Moves between sites and conformers are taken to be faster than the step. One calculator jumped between all these structures, which is the likely cause of any warning on its trajectory's energy.", "known_errors": ["Against 15 barriers of small molecules on Ru, Rh, Ir and NiAl, derived from measurements (three are those of functionals that match molecular beams, one of them RPBE), the mean absolute error was 0.41 eV (46% of the mean size) in rev-vdW-DF2, 0.50 (55%) in r²SCAN+rVV10, 0.35 (39%) in optB88-vdW and 0.16 (18%) in RPBE. On average rev-vdW-DF2 put the 7 from the gas 0.56 eV (77%) too low, the 5 splittings on the surface 0.29 eV (31%) too low and the 3 recombinations 0.28 eV (22%) too high. In rev-vdW-DF2, 29 differences between them of over 0.2 eV (0.87 on average) were 58% off, and 86% had the right sign. So rev-vdW-DF2 missed our pass mark (0.2 eV and 25%, with differences under 50% off and 85% right in sign). RPBE met it. Trends between faces are barely tested. No measured case had a halogen, a precursor or a large ligand, or was on Mo or a silicide.", "A random 162 steps were searched again on PET-MAD alone, about three times as hard and from another seed. In rev-vdW-DF2 its top was over 0.1 eV lower (about 14% of a typical barrier) in 24, and that much higher in 11. Only 10 of the lower ones were converged saddles that lead to the products, and those were at most 0.5 eV lower.", "As a test of the program alone, VASP made r²SCAN+rVV10 single points on the same structures for 1099 steps of smaller fragments without spin. Its barriers differed from our DFT code's by a mean 0.004 eV (0.6% of their mean size), and by at most 0.03."], "outcome": "The top is a saddle that was converged on DFT's forces, with a negative curvature along its mode. DFT relaxations from its two sides gave the structures before and after it. Those could stop at 0.05 eV/Å, so either may be a shelf and no true minimum.", "top_above_the_reactants_eV": {"rev-vdW-DF2": 1.01, "r²SCAN+rVV10": 1.05, "optB88-vdW": 0.91, "RPBE": 0.71, "range": "0.34 eV, 37% of their mean size (0.14 eV without RPBE)"}, "reaction_energy_eV": {"rev-vdW-DF2": 0.33, "r²SCAN+rVV10": 0.39, "optB88-vdW": 0.26, "RPBE": 0.38, "range": "0.13 eV, 38% of their mean size (0.13 eV without RPBE)", "signs": "agree"}, "rates": {"about": "By transition-state theory, at kT/h over the highest in free energy of the top and the two sides, with no tunnelling, diffusion or count of equivalent paths. Where two fragments meet, a constant is per site, and is to be multiplied by both coverages. The adsorbate's atoms vibrate harmonically on a rigid slab, with imaginary modes and those under 50 cm⁻¹ raised to that, which understates the entropy of what is loosely bound.", "°C": [200, 300, 400], "forward": {"rev-vdW-DF2_zero_point_change_to_the_top_eV": -0.07, "rev-vdW-DF2_prefactor_over_the_top_at_300_°C_per_s": "1.5e+14", "log10_rate_constant_per_s": {"rev-vdW-DF2": [4.1, 6.0, 7.3], "r²SCAN+rVV10": [3.7, 5.6, 7.0], "optB88-vdW": [5.1, 6.8, 8.0], "RPBE": [7.3, 8.6, 9.5], "range": [3.6, 3.0, 2.5], "range_without_RPBE": [1.4, 1.2, 1.0]}}, "backward": {"rev-vdW-DF2_zero_point_change_to_the_top_eV": -0.03, "rev-vdW-DF2_prefactor_over_the_top_at_300_°C_per_s": "3.0e+13", "log10_rate_constant_per_s": {"rev-vdW-DF2": [6.5, 7.7, 8.6], "r²SCAN+rVV10": [6.8, 8.0, 8.8], "optB88-vdW": [6.7, 8.0, 8.8], "RPBE": [10.2, 10.8, 11.2], "range": [3.7, 3.1, 2.6], "range_without_RPBE": [0.3, 0.3, 0.2]}}}, "in_rev-vdW-DF2": {"apart": {"cyclo[C(CH2CH3)(SiH2)CHCHCHCH]*": "Si to 2 Ru and 1 Si; H to 1 Ru; C to 1 Ru (×4)", "(EtCp)*": "C to 1 Si; C to 1 Ru (×4)", "SiH2*": "Si to 2 Ru and 2 Si"}, "along_the_path": {"before": {"eV_against_the_top_on_the_structures_mesh": -0.95, "parting_C8–Si9_Å": 1.97, "bonded": "Si to 2 Ru and 1 Si; H to 1 Ru; C to 1 Ru (×4)"}, "top": {"eV_against_the_top_on_the_structures_mesh": 0.0, "parting_C8–Si9_Å": 2.86, "bonded": "Si to 2 Ru and 1 Si; H to 1 Ru; C to 1 Ru (×2)"}, "after": {"eV_against_the_top_on_the_structures_mesh": -0.13, "parting_C8–Si9_Å": 3.65, "bonded": "Si to 2 Ru and 1 Si; H to 1 Ru; C to 1 Ru (×2)"}}, "at_the_top": {"bonds_to_the_slab_Å": {"Si9–Ru(s)": [2.3, 2.4], "Si9–Si(s)": [2.74], "H11–Ru(s)": [1.72], "C14–Ru(s)": [2.35], "C16–Ru(s)": [2.37]}, "own_bonds_Å": {"C1–C5": 1.54, "C5–C8": 1.52, "Si9–H10": 1.5, "Si9–H11": 1.77, "C8–C12": 1.42, "C12–C14": 1.42, "C14–C16": 1.49, "C8–C18": 1.42, "C16–C18": 1.42}, "bader_charge_e": 0.11, "bader_charges_e": {"C1": 0.03, "C5": 0.07, "C8": -0.11, "Si9": 1.34, "C12": -0.05, "C14": -0.14, "C16": -0.14, "C18": -0.05}, "work_function_eV": {"clean": 5.14, "with_it": 4.14}, "d_band_centre_of_the_bonded_atoms_when_clean_eV": -1.33, "largest_move_of_a_slab_atom_Å": 0.17, "wavenumbers_cm-1": "118i 10 64 87 110 111 132 188 222 239 255 331 346 375 389 555 579 594 601 615 619 683 775 794 836 841 885 924 937 968 1011 1034 1041 1046 1198 1199 1252 1290 1304 1332 1356 1367 1424 1441 1443 1452 1634 2104 2936 2941 2974 3011 3016 3046 3058 3098 3103", "structure_Å": "C1 0.00 0.00 5.85; H2 1.03 0.36 5.95; H3 0.03 -1.10 5.85; H4 -0.57 0.33 6.73; C5 -0.64 0.52 4.55; H6 -1.68 0.16 4.49; H7 -0.68 1.62 4.60; C8 0.16 0.07 3.35; Si9 -1.80 1.47 1.80; H10 -2.34 1.97 3.11; H11 -0.63 2.79 1.72; C12 0.17 -1.28 2.89; H13 -0.60 -2.02 3.10; C14 1.39 -1.56 2.22; H15 1.86 -2.54 2.31; C16 2.18 -0.30 2.24; H17 3.27 -0.29 2.34; C18 1.39 0.66 2.93; H19 1.71 1.67 3.18; Si(s) -3.42 2.75 -0.01; Ru(s) -2.45 0.33 -0.08; Ru(s) -0.77 2.71 0.02; Ru(s) 0.90 -2.04 -0.03; Ru(s) 2.53 0.30 -0.03"}}, "run_times": ["a search for a fragment's poses with the learned potential PET-MAD (83 atoms): 415 s on 16 vCPUs (AMD EPYC).", "a search for a step's saddles with the learned potential PET-MAD (83 atoms): 635 s on 16 vCPUs (AMD EPYC).", "rev-vdW-DF2 search for a saddle and its ends in our DFT code, with the learned potential PET-MAD choosing the steps, 2 runs (83 atoms): 474 to 1,468 s each on 16 vCPUs (AMD EPYC).", "rev-vdW-DF2 relaxation of a slab in our DFT code (64 atoms): 22 s on 16 vCPUs (AMD EPYC).", "rev-vdW-DF2 single point on a slab in our DFT code, with a search for lower electronic states, 3 runs (64 to 83 atoms): 13 to 204 s each on 16 vCPUs (AMD EPYC).", "r²SCAN+rVV10 single point on a slab in our DFT code, with a search for lower electronic states, 2 runs (64 to 83 atoms): 79 to 91 s each on 16 vCPUs (AMD EPYC).", "optB88-vdW single point on a slab in our DFT code, with a search for lower electronic states, 2 runs (64 to 83 atoms): 22 to 43 s each on 16 vCPUs (AMD EPYC).", "RPBE single point on a slab in our DFT code, with a search for lower electronic states, 2 runs (64 to 83 atoms): 19 to 62 s each on 16 vCPUs (AMD EPYC, Intel Xeon).", "searches for saddles and their ends with a learned potential, and not DFT (83 atoms): 9 s on one shared H100.", "rev-vdW-DF2 force constants of an adsorbate by finite differences in our DFT code, 4 runs (83 atoms): 258 to 1,457 s each on 16 vCPUs (AMD EPYC, Intel Xeon)."]}